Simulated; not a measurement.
{"property": "hyperfine couplings of a paramagnetic defect, as ESR and ENDOR would see them", "host": "wurtzite AlN", "formula": "AlN", "defect": "Ge on a site of Al next to an interstitial H", "symbol": "Ge_Al–H_i", "charge": -1, "spin_S": "1/2", "method": "Every coupling is calculated by DFT, and not measured, in the plane-wave PAW program VASP 6.6.1 (a patched build), with the tensors as in Szász, Hornos, Marsman and Gali (Phys. Rev. B 88, 075202). Each is under its method's name: the screened hybrid HSE06; DD-PBE0, an unscreened hybrid with a share of 1/ε∞ = 0.236 of exact exchange (with ε∞ from r²SCAN in our DFT code); the meta-GGA r²SCAN; or the GGA PBEsol. With less exact exchange a trapped carrier tends to spread further. The cell has 160 sites, on r²SCAN's lattice from our DFT code, with the Γ point alone, a cutoff of 400 eV and the PAW files Al_GW, Ge_d_GW, H and N. The starting structure and the spin came from an earlier search over sites, shapes and spins, in r²SCAN and HSE06 in our DFT code. HSE06 relaxed it at that spin, aiming at forces under 0.05 eV/Å. Each method was then made self-consistent at that one structure and spin, from HSE06's orbitals. To show the one k-point's error, which is probably smaller in the hybrids, PBEsol was also run on a 2×2×2 Monkhorst–Pack mesh. The contact term includes VASP's perturbative term for the core's polarisation at N, which VASP finds with a GGA's potential in every method. It leaves out the frozen core's polarisation at Al and Ge. The calculation is scalar-relativistic, with no spin–orbit coupling, and so has no g shift and no orbital term. It has no vibrations either. Nuclear spins, moments and abundances are from EasySpin's table, after Stone (IAEA INDC(NDS)-0658 and 0650).", "lab_check": "For nuclei other than transition-metal guests' own, the method passed its check against 73 measured couplings of 45 centres: HSE06's median error in a coupling's size was 7%, with 65 within 30%. DD-PBE0's was 7%, r²SCAN's 10% and PBEsol's 19%. HSE06's median error in 16 measured quadrupole couplings' sizes was 8%, and 58 of 71 centres had the point group of their source's model. Signs weren't checked, and many of the measured values were read from abstracts or from others' tables. Another 8 measured centres have no finished calculation.", "known_error": "In tests in HSE06 on a few centres, the largest coupling of the atom with the most spin changed by up to 7% in a cell twice as large (5 centres, in SiC, AlN, Si₃N₄ and HfO₂), by up to 3% with a higher cutoff and finer grids (9 centres), and by under 1% when relaxed further (10). In the first two of those tests, weaker couplings changed by up to 11% and 6%. All of those were at the Γ point. For five more centres in smaller cells of InGaZnO₄, In₂O₃ and ZnO, three of them at a mean-value point, the higher cutoff and finer grids changed none by over 4%. In narrower gaps the spin reaches further, and the errors are larger: for Se⁺ in Si, in PBEsol, 512 sites on a mesh changed the nearest Si's coupling by about 20%, and a weaker one by over a factor of two. Each PAW file was tested on a few small radicals or free ions, against all-electron X2C in PySCF in the same functional, with the coupling's operator by our own code. Each isotope below has VASP's error in a for the worst test with s-like spin, and for the worst with pure p or d spin, whose a comes from polarisation alone, where there was such a test. Those errors are percentages of the all-electron HSE06 value, and a positive one lies on the side away from zero. With p or d spin, much of r²SCAN's and PBEsol's difference from HSE06 in a is this error in the core's treatment, so b and the atoms' spins compare the functionals more fairly. The field gradients weren't tested in that way. Quadrupole couplings of B, Zn, Ga, Ge and In may be somewhat off. Searching 61 defects again, with three times the random moves, found a lower state at 7 of their 183 stable charges (4%).", "definitions": "Couplings are for H = S·A·I, with the state's whole spin S, and include the sign of the isotope's magnetic moment. The isotropic part a is the contact term. The axial part b is half of the dipolar principal value of largest size, so an axial tensor has a + 2b along its axis and a − b across it. At g = 2, 28.0 MHz splits a line by 1 mT. Vzz is the electric field gradient's principal value of largest size, and η is |Vxx − Vyy|/|Vzz|. In the methods other than HSE06, b and Vzz are from the principal values whose axes lie nearest to HSE06's. An atom's spin is the net spin, in electrons, of all the space that is nearer to it than to any other atom, so a vacancy's is shared among its neighbours. The parts by angular momentum are those within its PAW sphere, which misses much of a diffuse orbital and can take in some of a neighbour's. Places are in Å from the defect's middle. They and the axes are in the Cartesian frame of the primitive cell below. A small v is a vacancy.", "notes": ["In the search this charge was never the lowest, at any Fermi level in the gap, so it would be seen only out of equilibrium, as after light or irradiation.", "The quadrupole coupling of Al may be somewhat too small, through its PAW file."], "structure_in_HSE06": {"in_words": "One Ge lies on a 4-fold site of Al, with 1 H at 1.66 Å and 4 N at 2.01 to 2.30 Å. One H lies between the sites, with 1 Ge at 1.66 Å and 2 Al at 1.85 Å. Those two atoms are 1.66 Å apart.", "atoms_as_element_x_y_z_spin": ["Ge -0.68 0.39 -0.28 0.30", "H 0.68 -0.39 0.28 0.01", "Al 2.20 0.44 -0.33 0.00", "Al 0.72 -2.13 -0.34 0.00", "N 0.81 1.50 -1.06 0.10", "N -0.89 -1.45 -1.06 0.10", "N -0.85 0.49 1.81 0.14", "N 0.71 -2.24 1.59 0.00", "N 2.29 0.51 1.59 0.00", "N 2.32 -1.34 -1.01 0.00", "N -2.56 1.48 -1.03 0.17", "Al 2.25 -1.30 2.14 0.00", "Al 0.73 1.39 2.20 0.00", "Al -0.84 -1.33 2.20 0.00"]}, "spin_on_all_atoms_by_element": {"HSE06": {"Al": 0.1, "Ge": 0.3, "H": 0.01, "N": 0.59}, "DD-PBE0": {"Al": 0.11, "Ge": 0.3, "H": 0.01, "N": 0.59}, "r²SCAN": {"Al": 0.1, "Ge": 0.3, "H": 0.01, "N": 0.6}, "PBEsol": {"Al": 0.15, "Ge": 0.26, "H": 0.01, "N": 0.57}, "PBEsol on the mesh": {"Al": 0.12, "Ge": 0.28, "H": 0.01, "N": 0.59}}, "isotopes": {"⁷³Ge": {"I": "9/2", "γ/2π_MHz/T": -1.49, "Q_barn": -0.19, "natural_abundance_percent": 7.73, "tests_on_radicals": {"with s-like spin": {"all_electron_a_in_HSE06_MHz": -209, "VASP's_error_percent": {"HSE06": -3, "r²SCAN": -4, "PBEsol": 0}}, "with pure p spin": {"all_electron_a_in_HSE06_MHz": -60.2, "VASP's_error_percent": {"HSE06": -12, "r²SCAN": -18, "PBEsol": 1}}, "VASP's_error_in_b_in_HSE06_percent": -1}}, "¹H": {"I": "1/2", "γ/2π_MHz/T": 42.577, "natural_abundance_percent": 99.9885, "tests_on_radicals": {"with s-like spin": {"all_electron_a_in_HSE06_MHz": 1440, "VASP's_error_percent": {"HSE06": 0, "r²SCAN": 1, "PBEsol": 0}}}}, "¹⁴N": {"I": "1", "γ/2π_MHz/T": 3.078, "Q_barn": 0.02044, "natural_abundance_percent": 99.632, "tests_on_radicals": {"with s-like spin": {"all_electron_a_in_HSE06_MHz": 127, "VASP's_error_percent": {"HSE06": 2, "r²SCAN": 13, "PBEsol": 5}}, "with pure p spin": {"all_electron_a_in_HSE06_MHz": 26.2, "VASP's_error_percent": {"HSE06": 6, "r²SCAN": 67, "PBEsol": 22}}, "VASP's_error_in_b_in_HSE06_percent": 3}}, "²⁷Al": {"I": "5/2", "γ/2π_MHz/T": 11.103, "Q_barn": 0.1466, "natural_abundance_percent": 100.0, "tests_on_radicals": {"with s-like spin": {"all_electron_a_in_HSE06_MHz": 640, "VASP's_error_percent": {"HSE06": -1, "r²SCAN": -5, "PBEsol": 0}}, "with pure p spin": {"all_electron_a_in_HSE06_MHz": -118, "VASP's_error_percent": {"HSE06": 4, "r²SCAN": 11, "PBEsol": -4}}, "VASP's_error_in_b_in_HSE06_percent": 0}}}, "about_the_shells": "No symmetry was imposed on the runs. The approximate point group has those of the crystal's operations that keep the nearby atoms within 0.07 Å (0.2 Å in a flexible network, if its bonds match), and the main spins and their couplings within 15%, in HSE06 or on a mesh if one was run. Spins and tensors are averaged over it, since the supercell and its k-point often have less symmetry than the defect. Where they split like nuclei by more than that, the group found is too low. A shell is the nuclei of one element that lie about as far from the defect's middle and whose principal values match within about 5% of the largest, by symmetry or by chance. Its values are their mean, and its place, neighbours and axis are those of one of them. Only the defect's own atoms, those with the most spin and the most strongly coupled are given, and none that lies nearly as close to the defect's image in the next cell. The values are for one frozen structure, whose spin can be gathered on fewer atoms than ESR finds. A real centre that hops or tunnels between like distortions shows their average, and one on another of the host's sites may differ.", "approximate_point_group": "Cs", "shells": [{"nucleus": "⁷³Ge", "count": 1, "role": "the defect's own and the one with the most spin in HSE06", "place_Å": "-0.68 0.39 -0.28", "neighbours": "1 H at 1.66 Å and 3 N at 2.01 to 2.10 Å", "spin_on_each_atom": {"HSE06": 0.3, "DD-PBE0": 0.297, "r²SCAN": 0.297, "PBEsol": 0.262, "PBEsol on the mesh": 0.279}, "spin_in_its_sphere_in_HSE06": {"s": 0.259, "p": 0.03, "d": -0.002}, "isotropic_a_MHz": {"HSE06": -973, "DD-PBE0": -972, "r²SCAN": -933, "PBEsol": -825, "PBEsol on the mesh": -893}, "axial_b_MHz": {"HSE06": -4.86, "DD-PBE0": -4.82, "r²SCAN": -4.81, "PBEsol": -3.47, "PBEsol on the mesh": -3.52}, "principal_values_in_HSE06_MHz": [-983, -969, -968], "axis_of_b_in_HSE06": "0.87 -0.50 0.01", "quadrupole_coupling_eQVzz/h_MHz": {"HSE06": 29.9, "DD-PBE0": 29.8, "r²SCAN": 30.6, "PBEsol": 28.1, "PBEsol on the mesh": 27.6}, "η_in_HSE06": 0.65}, {"nucleus": "¹H", "count": 1, "role": "the defect's own", "place_Å": "0.68 -0.39 0.28", "from_the_nearest_atom_with_the_most_spin_Å": 1.66, "neighbours": "1 Ge at 1.66 Å and 2 Al at 1.85 Å", "spin_on_each_atom": {"HSE06": 0.006, "DD-PBE0": 0.006, "r²SCAN": 0.005, "PBEsol": 0.011, "PBEsol on the mesh": 0.011}, "spin_in_its_sphere_in_HSE06": {"s": 0.001}, "isotropic_a_MHz": {"PBEsol": 9.22, "PBEsol on the mesh": 7.05}, "axial_b_MHz": {"HSE06": 2.55, "DD-PBE0": 2.53, "r²SCAN": 2.55, "PBEsol": 2.21, "PBEsol on the mesh": 2.55}, "principal_values_in_HSE06_MHz": [7.02, -0.71, -0.57], "axis_of_b_in_HSE06": "0.85 -0.49 0.17"}, {"nucleus": "¹⁴N", "count": 1, "place_Å": "-2.56 1.48 -1.03", "from_the_nearest_atom_with_the_most_spin_Å": 2.3, "neighbours": "3 Al at 1.84 Å", "spin_on_each_atom": {"HSE06": 0.167, "DD-PBE0": 0.168, "r²SCAN": 0.171, "PBEsol": 0.152, "PBEsol on the mesh": 0.158}, "spin_in_its_sphere_in_HSE06": {"s": 0.025, "p": 0.098}, "isotropic_a_MHz": {"HSE06": 74.1, "DD-PBE0": 73.8, "r²SCAN": 77.6, "PBEsol": 63.7, "PBEsol on the mesh": 59.8}, "core's_part_of_a_in_HSE06_MHz": -6.12, "axial_b_MHz": {"HSE06": 7.29, "DD-PBE0": 7.31, "r²SCAN": 7.5, "PBEsol": 6.3, "PBEsol on the mesh": 6.75}, "principal_values_in_HSE06_MHz": [88.7, 66.8, 66.8], "axis_of_b_in_HSE06": "0.79 -0.46 0.40", "quadrupole_coupling_eQVzz/h_MHz": {"HSE06": 0.76, "DD-PBE0": 0.75, "r²SCAN": 0.83, "PBEsol": 0.93, "PBEsol on the mesh": 0.82}, "η_in_HSE06": 0.15}, {"nucleus": "¹⁴N", "count": 1, "place_Å": "-0.85 0.49 1.81", "from_the_nearest_atom_with_the_most_spin_Å": 2.1, "neighbours": "3 Al at 1.85 to 1.87 Å and 1 Ge at 2.10 Å", "spin_on_each_atom": {"HSE06": 0.138, "DD-PBE0": 0.138, "r²SCAN": 0.136, "PBEsol": 0.12, "PBEsol on the mesh": 0.132}, "spin_in_its_sphere_in_HSE06": {"s": 0.02, "p": 0.083}, "isotropic_a_MHz": {"HSE06": 60.1, "DD-PBE0": 59.9, "r²SCAN": 62.4, "PBEsol": 53.3, "PBEsol on the mesh": 53.2}, "core's_part_of_a_in_HSE06_MHz": -5.34, "axial_b_MHz": {"HSE06": 6.3, "DD-PBE0": 6.32, "r²SCAN": 6.23, "PBEsol": 5.18, "PBEsol on the mesh": 5.84}, "principal_values_in_HSE06_MHz": [72.7, 54.0, 53.7], "axis_of_b_in_HSE06": "0.06 -0.03 1.00", "quadrupole_coupling_eQVzz/h_MHz": {"HSE06": 1.07, "DD-PBE0": 1.07, "r²SCAN": 1.14, "PBEsol": 1.22, "PBEsol on the mesh": 1.04}, "η_in_HSE06": 0.5}, {"nucleus": "¹⁴N", "count": 2, "place_Å": "-0.89 -1.45 -1.06", "from_the_nearest_atom_with_the_most_spin_Å": 2.01, "neighbours": "3 Al at 1.85 to 1.89 Å and 1 Ge at 2.01 Å", "spin_on_each_atom": {"HSE06": 0.101, "DD-PBE0": 0.102, "r²SCAN": 0.099, "PBEsol": 0.091, "PBEsol on the mesh": 0.099}, "spin_in_its_sphere_in_HSE06": {"s": 0.013, "p": 0.06}, "isotropic_a_MHz": {"HSE06": 39.5, "DD-PBE0": 39.5, "r²SCAN": 40.9, "PBEsol": 36.1, "PBEsol on the mesh": 35.1}, "core's_part_of_a_in_HSE06_MHz": -3.97, "axial_b_MHz": {"HSE06": 4.68, "DD-PBE0": 4.71, "r²SCAN": 4.57, "PBEsol": 3.94, "PBEsol on the mesh": 4.45}, "principal_values_in_HSE06_MHz": [48.9, 35.0, 34.7], "axis_of_b_in_HSE06": "-0.12 0.93 0.35", "quadrupole_coupling_eQVzz/h_MHz": {"HSE06": 1.33, "DD-PBE0": 1.33, "r²SCAN": 1.38, "PBEsol": 1.4, "PBEsol on the mesh": 1.28}, "η_in_HSE06": 0.54}, {"nucleus": "²⁷Al", "count": 2, "caution": "Some of these results are doubtful; see the notes after them.", "place_Å": "2.26 5.88 -0.37", "from_the_nearest_atom_with_the_most_spin_Å": 6.23, "neighbours": "4 N at 1.87 to 1.90 Å", "spin_on_each_atom": {"HSE06": 0.002, "DD-PBE0": 0.002, "r²SCAN": 0.002, "PBEsol": 0.002, "PBEsol on the mesh": 0.001}, "spin_in_its_sphere_in_HSE06": {"s": 0.001}, "isotropic_a_MHz": {"HSE06": 7.44, "DD-PBE0": 7.43, "r²SCAN": 8.37, "PBEsol": 12.0, "PBEsol on the mesh": 5.63}, "axial_b_MHz": {"HSE06": 0.14, "DD-PBE0": 0.14, "r²SCAN": 0.14, "PBEsol": 0.13, "PBEsol on the mesh": 0.16}, "principal_values_in_HSE06_MHz": [7.71, 7.34, 7.27], "axis_of_b_in_HSE06": "0.12 0.91 0.40", "quadrupole_coupling_eQVzz/h_MHz": {"HSE06": 2.28, "DD-PBE0": 2.28, "r²SCAN": 2.24, "PBEsol": 2.21, "PBEsol on the mesh": 2.19}, "η_in_HSE06": 0.3, "notes_on_the_results": {"caution": ["Between the one k-point and the mesh, PBEsol differs by over a third in this shell's largest hyperfine coupling, so every method is rough there."]}}, {"nucleus": "²⁷Al", "count": 2, "caution": "Some of these results are doubtful; see the notes after them.", "place_Å": "-3.97 0.51 -0.37", "from_the_nearest_atom_with_the_most_spin_Å": 3.3, "neighbours": "4 N at 1.84 to 1.91 Å", "spin_on_each_atom": {"HSE06": 0.003, "DD-PBE0": 0.003, "r²SCAN": 0.003, "PBEsol": 0.005, "PBEsol on the mesh": 0.004}, "spin_in_its_sphere_in_HSE06": {"s": -0.001, "d": 0.001}, "isotropic_a_MHz": {"HSE06": -6.01, "DD-PBE0": -5.99, "r²SCAN": -6.23, "PBEsol": -3.47, "PBEsol on the mesh": -5.63}, "axial_b_MHz": {"HSE06": -0.4, "DD-PBE0": -0.4, "r²SCAN": -0.38, "PBEsol": -0.41, "PBEsol on the mesh": -0.42}, "principal_values_in_HSE06_MHz": [-6.8, -5.96, -5.26], "quadrupole_coupling_eQVzz/h_MHz": {"HSE06": -4.98, "DD-PBE0": -4.98, "r²SCAN": -4.83, "PBEsol": -4.69, "PBEsol on the mesh": -4.79}, "η_in_HSE06": 0.49, "notes_on_the_results": {"caution": ["Between the one k-point and the mesh, PBEsol differs by over a third in this shell's largest hyperfine coupling, so every method is rough there."]}}, {"nucleus": "²⁷Al", "count": 1, "place_Å": "-2.42 1.40 2.17", "from_the_nearest_atom_with_the_most_spin_Å": 3.18, "neighbours": "4 N at 1.85 to 1.90 Å", "spin_on_each_atom": {"HSE06": 0.0, "DD-PBE0": 0.0, "r²SCAN": -0.001, "PBEsol": 0.001, "PBEsol on the mesh": 0.001}, "spin_in_its_sphere_in_HSE06": {"s": -0.001, "p": -0.001}, "isotropic_a_MHz": {"HSE06": -5.92, "DD-PBE0": -5.92, "r²SCAN": -6.28, "PBEsol": -4.99, "PBEsol on the mesh": -4.61}, "axial_b_MHz": {"HSE06": -0.3, "DD-PBE0": -0.3, "r²SCAN": -0.27, "PBEsol": -0.3, "PBEsol on the mesh": -0.33}, "principal_values_in_HSE06_MHz": [-6.51, -5.9, -5.35], "quadrupole_coupling_eQVzz/h_MHz": {"HSE06": -3.93, "DD-PBE0": -3.93, "r²SCAN": -3.81, "PBEsol": -3.74, "PBEsol on the mesh": -3.76}, "η_in_HSE06": 0.77}], "agreement_between_methods": {"about": "Each is against HSE06. The overlap is 1 − Σ|s − s′|/Σ(|s| + |s′|) over all atoms, and is 1 where their spins are the same. The counts and the mean are over the shells above that have a principal value of 5 MHz or more in HSE06, and the mean is of the changes' sizes, in the principal value whose axis lies nearest to that of HSE06's largest. DD-PBE0 has nearly HSE06's share of exact exchange in this host, so their agreement is little test.", "DD-PBE0": {"overlap_of_the_atoms'_spins": 1.0, "shells_with_the_same_sign_of_a": "8 of 8", "same_strongest_shell": true, "mean_change_in_the_largest_principal_value_percent": 1}, "r²SCAN": {"overlap_of_the_atoms'_spins": 0.98, "shells_with_the_same_sign_of_a": "8 of 8", "same_strongest_shell": true, "mean_change_in_the_largest_principal_value_percent": 6}, "PBEsol": {"overlap_of_the_atoms'_spins": 0.91, "shells_with_the_same_sign_of_a": "8 of 8", "same_strongest_shell": true, "mean_change_in_the_largest_principal_value_percent": 32}}, "host_crystal": {"space_group": "P6_3mc", "primitive_cell_Å": ["3.1071 0.0000 0.0000", "-1.5536 2.6908 0.0000", "0.0000 0.0000 4.9789"], "supercell_matrix": [[-4, 0, 0], [1, -2, 2], [2, 5, 0]], "nearest_image_Å": 12.4}, "run_times": ["a rough start in PBEsol or PBEsol+U, an HSE06 relaxation, and the couplings in HSE06 and then in the three other methods, and in PBEsol on a mesh, in VASP (161 atoms): 4,304 s on 16 vCPUs (Intel Xeon)."]}